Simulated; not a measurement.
{"formula": "Rb2Pu2ZrTe6", "space_group": "C2/m", "property": "magnetic ground state among collinear orders", "method": {"name": "r²SCAN+rVV10", "program": "dft", "known_error": "On compounds of Ce, Yb and the actinides in our tests, it told rightly whether a magnet has a net moment or is an antiferromagnet in 29 of 41, and gave moments to 30 of 43 that have no magnetic order."}, "notes": ["The moments are spins alone, and a site's is that within a sphere whose radius is about 0.4 of its atom's shortest bond.", "A label such as Te1 counts that element's sites, in the structure's order.", "The values with spin–orbit coupling rest on a further run, with no atom moved and the spins started along c. All the others leave it out. A small change in an actinide's spin doesn't show that the coupling matters little.", "A partly filled 5f shell has several states in r²SCAN, and a calculation can end in one that is up to 0.1 eV per atom above the lowest, with another gap and another ranking of the magnetic orders.", "The moments on plutonium are the spins alone, without the orbital moment, which opposes the spin and is usually as large or larger. The real moments on plutonium, and their order, may be quite different, or they may vanish. With five 5f electrons plutonium's real moment is about 1 μB at most, and with six it is zero, so a larger spin here doesn't mean a larger real moment.", "With moments on an open 5f shell, the gap in r²SCAN+rVV10 was typically one to two thirds of HSE06's in our tests, both without spin–orbit coupling, which may narrow them."], "caution": "Some of these results are doubtful; see the notes after them.", "structure": {"cell": {"a": 7.712, "b": 13.152, "c": 8.944, "beta": 107.36}, "sites": [["Rb", "4g", 0, 0.1726, 0], ["Pu", "4h", 0, 0.3321, 0.5], ["Zr", "2c", 0, 0, 0.5], ["Te", "4i", 0.2457, 0, 0.3025], ["Te", "8j", 0.2287, 0.1554, 0.7003]], "relaxed_in": "r²SCAN+rVV10", "starting_structure": "a calculated one from the Alexandria database"}, "values": {"magnetic_order": "antiferromagnetic", "kind_of_order_is_decided_in_this_method": true, "net_moment_μB_per_formula_unit": 0.0, "site_moments_μB": {"Pu": [4.95, -4.95], "Te1": [0.05, -0.05], "Te2": [0.05, -0.05, 0.0]}, "with_spin_orbit": {"sizes_of_spin_moments_μB": {"Pu": 4.77}}, "without_it_on_the_same_k_points": {"sizes_of_spin_moments_μB": {"Pu": 4.95}}}, "ground_state": {"method": "r²SCAN+rVV10", "program": "dft", "energy_above_hull_meV_per_atom": 30}, "notes_on_the_results": {"notes": ["By their coarse meshes of k-points, the list's energies can be several meV off.", "Spins are opposed in 1/3 of the Pu–Pu pairs at 4.42 Å. The spins form (110) layers 2.2 to 4.3 Å apart, two up and two down.", "This is the lowest state found from 11 collinear starts. The list's distances and energies, per Pu, are from rougher runs with fewer k-points, on the structure relaxed from parallel spins. With the two compared states relaxed and with the full k-points, this state lies 4.0 meV per Pu below parallel spins. The order that is lowest in the list ends 3.9 meV per Pu above this one. The list leaves out further states, from +4.8 up.", "In its magnetic order, a distortion strains the crystal by up to 0.4%, which is averaged out in the structure that is given.", "The ground state's band edges weren't searched for again with spin–orbit coupling, so its gap with that may be too wide."]}}